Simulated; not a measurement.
{"formula": "GdFe4P12", "space_group": "Im-3", "property": "Mössbauer parameters", "of": {"nucleus": "155Gd"}, "method": {"name": "r²SCAN", "program": "dft", "known_error": "In our tests its isomer shifts missed 17 measured ones by 0.02 mm/s on average, of a range of 0.7."}, "notes": ["The parameters are for atoms at rest. Velocities are for the γ ray of 86.5 keV.", "The isomer shift is against a source in SmPd₃, from the density at the nucleus by a straight line that is fitted to the measured shifts of 17 sites. Thirteen of those sites are in closely related silicides, and none is in an oxide.", "The remaining notes are on the crystal's structure and ground state.", "r²SCAN puts the magnetic metals Cr, Fe and Co too low in energy beside many of their compounds, so one that has been made can seem unstable, most of all where that element is among its competing phases.", "r²SCAN can choose the wrong magnetic order in a metal."], "values": {"sites": {"Gd": {"isomer_shift_mm_per_s": 0.67, "quadrupole_coupling_mm_per_s": 0}}}, "structure": {"cell": {"a": 7.765}, "sites": [["Gd", "2a", 0, 0, 0], ["Fe", "8c", 0.25, 0.25, 0.25], ["P", "24g", 0, 0.1501, 0.3522]], "relaxed_in": "r²SCAN", "starting_structure": "a measured one from the Crystallography Open Database"}, "ground_state": {"method": "r²SCAN", "program": "dft", "energy_above_hull_meV_per_atom": 16, "magnetic_order": "ferromagnetic"}, "notes_on_the_results": {"notes": ["No hyperfine field is given, since in our tests at Eu and Gd its contact part was 3 to 8 times the whole measured field."]}, "run_times": {"this_property": ["r²SCAN single point with electric field gradients, 2 runs (17 atoms, spin-polarised): 31 s (8×8×8 k-mesh) and 55 s (864 k-points) on 16 vCPUs (AMD EPYC)."]}}